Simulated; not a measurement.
{"formula": "NiIr2", "space_group": "I4/mmm", "property": "magnetic ground state among collinear orders", "method": {"name": "r²SCAN", "program": "dft", "known_error": "On metals of V to Ni other than oxides and halides in our tests, it told rightly whether a magnet has a net moment or is an antiferromagnet in 82 of 96, made strong magnets' net moments 14% too large on average, and gave moments to 13 of 22 that have no magnetic order. Its competing phases and elements may have used any of our builds. Put on one zero, their energies agreed within 0.13 meV per atom in nine of ten, but about one magnetic run in fifty ended in another state."}, "notes": ["The values leave out spin–orbit coupling."], "structure": {"cell": {"a": 2.691, "c": 10.809}, "sites": [["Ni", "2a", 0, 0, 0], ["Ir", "4e", 0, 0, 0.3369]], "relaxed_in": "r²SCAN", "starting_structure": "a calculated one from the Alexandria database"}, "values": {"magnetic_order": "none", "kind_of_order_is_decided_in_this_method": true, "net_moment_μB_per_formula_unit": 0.0}, "ground_state": {"method": "r²SCAN", "program": "dft", "energy_above_hull_meV_per_atom": 55}, "notes_on_the_results": {"notes": ["Another structure of this formula, one from Alexandria in space group Immm, lies 47 meV per atom below the crystal.", "No lower state came from starting with parallel or opposed spins."]}}